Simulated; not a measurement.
{"formula": "V5GaB2", "space_group": "I4/mcm", "property": "plasma frequency and Fermi velocity", "method": {"name": "r²SCAN", "program": "The DFT code and BoltzTraP2 26.3.1", "known_error": "In our tests on 28 metals, its plasma frequencies missed the measured ones by 13% in the median and were mostly too high, most of all in the magnets Fe and FeSn, at 1.7 and 2.6 times the measured."}, "notes": ["BoltzTraP2 interpolated the bands from 301 irreducible k-points. The sums over the Fermi surface are at 300 K, without spin–orbit coupling. The plasma frequency is Drude's, unscreened. All electrons are taken to have one mean free path λ, which isn't calculated. Correlations that make electrons heavier are left out."], "values": {"plasma_frequency_eV": 2.44, "rms_fermi_velocity_1e5_m_per_s": 2.4, "resistivity_times_mean_free_path_1e-16_ohm_m2": 20.8, "lowest_plasma_frequency_eV": 2.16, "highest_plasma_frequency_eV": 2.57, "resistivity_times_mean_free_path_along_best_axis_1e-16_ohm_m2": 19.2, "resistivity_times_mean_free_path_along_worst_axis_1e-16_ohm_m2": 24.7}, "structure": {"cell": {"a": 5.797, "c": 10.882}, "sites": [["V", "4c", 0, 0, 0], ["V", "16l", 0.1702, 0.6702, 0.1328], ["Ga", "4a", 0, 0, 0.25], ["B", "8h", 0.384, 0.884, 0]], "relaxed_in": "r²SCAN", "starting_structure": "a calculated one from the Alexandria database"}, "ground_state": {"method": "r²SCAN", "program": "dft", "energy_above_hull_meV_per_atom": 46, "magnetic_order": "none"}, "notes_on_the_results": {"notes": ["The plasma frequency is 2.57 eV in the ab plane and 2.16 along c, with a root mean square of 2.44. On their own k-mesh, these sums have 0.45 states per eV and atom at the Fermi level.", "The resistivity times λ is 19.2 × 10⁻¹⁶ Ω m² in the ab plane and 24.7 along c, with a harmonic mean of 20.8."]}, "run_times": {"this_property": ["r²SCAN single point with band energies, 5 runs (16 atoms, 245 k-points): from 9 s (bands at 114 k-points) to 26 s (bands at 320 k-points) on 16 vCPUs (AMD EPYC), summing to 86 s.", "BoltzTraP2, band interpolation and Boltzmann transport, 3 runs (16 atoms, 11 bands): from 4 s (301 irreducible k-points) to 6 s (114 irreducible k-points) on 4 vCPUs (AMD EPYC), summing to 15 s.", "Together these used 24 vCPU-minutes."]}}